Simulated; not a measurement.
{"formula": "HfPt", "space_group": "Cmcm", "property": "relaxed structure and ground state", "method": {"name": "PBEsol", "program": "dft", "in_general": "The crystal is relaxed with density functional theory in a plane-wave PAW code, using PBEsol, a GGA functional, with spin. DFT starts from a learned potential's guess (PET-MAD or PET-OMat) where that lies near the starting structure, and from the starting structure too where the guess goes far. A few collinear magnetic orders are tried wherever a moment survives, and the relaxation keeps the starting symmetry unless such an order lowers it. All this is at 0 K, for perfectly ordered crystals, without zero-point energy, spin–orbit coupling, a Hubbard U or long-range dispersion forces."}, "values": {"volume_Å3_per_atom": 18.31, "density_g_per_cm3": 16.94, "formation_energy_eV_per_atom": -1.113, "band_gap_eV": 0.0, "magnetic_order": "none"}, "structure": {"cell": {"a": 3.348, "b": 10.246, "c": 4.271}, "sites": [["Hf", "4c", 0, 0.1425, 0.25], ["Pt", "4c", 0, 0.4083, 0.25]], "relaxed_in": "PBEsol", "starting_structure": "a calculated one from the Materials Project", "before_relaxation": {"space_group": "Cmcm", "cell": {"a": 3.37, "b": 10.32, "c": 4.263}, "sites": [["Hf", "4c", 0, 0.1423, 0.25], ["Pt", "4c", 0, 0.4069, 0.25]]}}, "notes_on_the_results": {"notes": ["Relaxed HfPt: space group Cmcm, 4 atoms in the primitive cell, 18.31 Å³ per atom, 16.94 g/cm³", "Neighbours: Hf has 7 Pt (1 at 2.72, 4 at 2.76 and 2 at 2.93 Å) and 6 Hf (2 at 3.35 and 4 at 3.49 Å). Pt has 7 Hf (1 at 2.72, 4 at 2.76 and 2 at 2.93 Å) and 2 Pt at 2.84 Å.", "Formation energy: −1.113 eV per atom, from hcp Hf (space group P6_3/mmc) and fcc Pt (space group Fm-3m).", "Magnetism: no moments. No lower state came from starting with parallel spins.", "Band gap (PBEsol): none, so it is a metal. The density of states at the Fermi level, averaged over about 0.1 eV, is 0.42 per eV per atom."]}, "run_times": {"this_calculation": ["PBEsol single point, 4 runs (4 atoms): from 3 s (432 k-points, light settings) to 15 s (432 k-points, spin-polarised, light settings) on 4 vCPUs, summing to 28 s.", "PBEsol relaxation (4 atoms, 540 k-points, 6 steps): 9 s on 4 vCPUs (AMD EPYC).", "PBEsol relaxation (4 atoms, 3,000 k-points, 6 steps): 17 s on 16 vCPUs (Intel Xeon).", "PBEsol single point with band energies (4 atoms, 576 k-points, bands at 490 k-points): 23 s on 4 vCPUs (Intel Xeon).", "Together these used 8.5 vCPU-minutes."]}}